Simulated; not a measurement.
{"formula": "FeCo4Ga3", "space_group": "P4/mmm", "property": "vacancy", "of": {"defect": "Fe vacancy", "ends_as": "Co on Fe's site beside a vacancy of Co", "charge": 0}, "method": {"name": "r²SCAN supercell, relaxed in a fixed cell", "program": "dft", "known_error": "In 25 pure metals the vacancy's energy was 0.3 eV from the measured one on average and up to 1.1 eV off; no alloy or metallic compound was checked, and of magnetic compounds only two oxides, whose O vacancies were 0.3 and 0.9 eV too high."}, "notes": ["It is in an antiferromagnetic supercell of 128 atoms that repeats every 8.2 Å.", "In the compound the chemical potential of Fe is at most its element's, and wherever it is lower, the vacancy costs less by as much.", "The remaining notes are on the crystal's structure and ground state.", "r²SCAN puts the magnetic metals Cr, Fe and Co too low in energy beside many of their compounds, so one that has been made can seem unstable, most of all where that element is among its competing phases.", "r²SCAN can give a metal moments that are too large, or that the real one lacks, and can choose the wrong order."], "values": {"formation_energy_with_its_atom_put_in_its_element_eV": 1.73, "the_same_with_no_atom_moved_eV": 3.13, "element_as": "ferromagnetic bcc Fe (space group Im-3m)", "change_of_net_moment_muB": 1.8}, "structure": {"cell": {"a": 2.886, "c": 11.176}, "sites": [["Fe", "1a", 0, 0, 0], ["Co", "2h", 0.5, 0.5, 0.1212], ["Co", "2h", 0.5, 0.5, 0.3747], ["Ga", "1b", 0, 0, 0.5], ["Ga", "2g", 0, 0, 0.2489]], "relaxed_in": "r²SCAN", "starting_structure": "a calculated one from the Alexandria database"}, "ground_state": {"method": "r²SCAN", "program": "dft", "energy_above_hull_meV_per_atom": 18, "magnetic_order": "antiferromagnetic"}, "notes_on_the_results": {"notes": ["Relaxing moves the nearest atoms: 8 Co by 0.01 to 2.41 Å inwards; 2 Ga by 0.02 Å inwards on average; 4 Fe by under 0.01 Å on average. One Co atom moves into the empty site and leaves its own, so the defect is an antisite beside a vacancy of Co. The distances that shorten by 0.4 Å or more, to under 3.6 Å, are 2 Co–Co from 2.89 to 2.42 Å, 2 Co–Co from 3.96 to 2.44 Å, 1 Co–Co from 4.90 to 2.46 Å, 1 Co–Co from 4.08 to 2.46 Å, 2 Co–Fe from 4.76 to 2.92 Å and 1 Co–Ga from 4.61 to 2.81 Å.", "A learned potential (PET-OMat) gave DFT its first guess. It also pushed the atoms around this vacancy to look for other minima, and the lowest that it reached in that way led DFT to the form that counts. Such a search can miss a still lower one. Also relaxed: the same site from its first guess, 1.27 eV higher (its largest move is Ga's 0.08 Å). That comparison is only on the relaxation's coarser k-points."]}, "run_times": {"this_property": ["Choice of a supercell: 1 s on 16 vCPUs (AMD EPYC).", "The learned potential PET-OMat, relaxations of a supercell with a vacancy (127 atoms, 1 defect position): 41 s on 16 vCPUs (AMD EPYC).", "r²SCAN relaxation in a fixed cell, 3 runs (16 k-points, spin-polarised, 4 steps): from 2.3 min (127 atoms) to 8.9 min (128 atoms) on 16 vCPUs (Intel Xeon), summing to 19 min.", "r²SCAN single point, 2 runs (spin-polarised): 30 s (16 atoms, 800 k-points) and 8.8 min (127 atoms, 16 k-points) on 16 vCPUs (Intel Xeon).", "r²SCAN single point (16 atoms, 128 k-points, spin-polarised): 15 s on 4 vCPUs (Intel Xeon).", "r²SCAN single point (127 atoms, 100 k-points, spin-polarised): 18 min on 32 vCPUs (Intel Xeon).", "Together these used 18 vCPU-hours.", "Its runs, timed or not, include those on the perfect crystal, but not any shared ones behind its element's energy."]}}